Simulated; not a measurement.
{"material": "amorphous In₈₄Sn₁₆ oxide", "nominal_atomic_percent": {"In": 32.56, "O": 61.24, "Sn": 6.2}, "how_its_cells_were_made": "The learned potential PET-MAD-S 1.6 cooled 6 melts of about 98 atoms (starting temperature 3100 to 3500 K) at 77 to 700 K/ps, with its pressure corrected to DFT's, to 45% of their starting temperature, and then to 300 K in a few ps. VASP, in r²SCAN+rVV10 without spin, then relaxed each glass's atoms and volume at 0 K. Springs kept the hot anions from pairing. So fast a quench leaves more disorder than a real glass has, and the composition may really crystallise or unmix.", "cell": "Number 1 of 4. One cell's values scatter about the glass's.", "atoms_in_the_cell": {"In": 32, "O": 60, "Sn": 6}, "structure": {"method": "A learned potential's quench, last relaxed in r²SCAN+rVV10 by our DFT code.", "cubic_cell_side_angstrom": 10.913, "positions_angstrom": {"In": [[10.1, 9.72, 8.38], [5.17, 6.01, 6.17], [0.48, 6.71, 3.6], [3.51, 7.9, 3.09], [8.75, 8.98, 2.88], [4.81, 9.56, 5.94], [6.49, 7.24, 0.73], [1.95, 7.19, 6.72], [6.73, 5.56, 3.42], [0.44, 10.64, 0.38], [5.72, 2.74, 5.16], [0.43, 2.22, 3.33], [10.02, 2.73, 0.01], [10.5, 4.49, 5.97], [7.1, 8.37, 8.65], [10.83, 2.18, 8.17], [9.37, 5.9, 0.99], [0.72, 9.8, 5.3], [7.89, 10.71, 0.29], [8.89, 7.06, 5.71], [6.11, 0.69, 8.48], [7.85, 3.37, 7.58], [2.98, 2.73, 7.34], [3.16, 0.82, 4.09], [6.08, 2.46, 0.53], [4.24, 7.5, 9.06], [5.45, 4.6, 9.04], [2.42, 2.26, 0.75], [3.95, 5.24, 1.32], [9.48, 6.12, 8.63], [4.1, 10.07, 0.24], [2.58, 10.56, 7.93]], "O": [[0.37, 1.65, 1.35], [2.82, 8.34, 1.1], [1.13, 0.33, 3.87], [10.03, 8.43, 4.41], [9.76, 5.67, 4.32], [6.54, 2.84, 9.31], [2.9, 10.35, 5.76], [5.2, 0.67, 4.8], [10.42, 0.66, 9.57], [6.92, 9.49, 1.77], [0.93, 3.83, 4.54], [6.43, 1.66, 2.56], [6.93, 4.28, 1.61], [1.86, 8.01, 4.53], [2.54, 5.83, 3.02], [9.92, 10.65, 6.4], [8.1, 10.19, 9.22], [7.49, 3.68, 4.35], [7.74, 10.4, 4.27], [9.73, 3.97, 1.75], [1.01, 3.99, 7.6], [5.97, 6.54, 8.14], [2.21, 6.78, 8.93], [5.82, 0.49, 10.63], [9.34, 1.72, 3.72], [3.06, 5.44, 5.98], [2.39, 0.37, 10.88], [8.01, 6.97, 2.25], [3.47, 4.14, 8.75], [5.08, 8.91, 4.01], [0.01, 6.45, 6.75], [5.81, 4.05, 6.91], [3.52, 2.62, 5.36], [9.59, 2.56, 6.44], [5.15, 6.67, 2.29], [5.73, 8.6, 10.3], [4.16, 1.11, 7.99], [9.59, 10.07, 1.35], [2.6, 2.66, 2.86], [1.01, 9.13, 7.31], [1.13, 3.06, 10.15], [8.91, 7.99, 7.69], [4.14, 10.79, 2.27], [8.15, 6.66, 10.3], [9.39, 3.55, 9.1], [2.17, 5.52, 0.32], [6.86, 6.77, 5.13], [4.2, 3.31, 0.59], [3.38, 9.34, 9.32], [0.03, 7.17, 1.63], [0.31, 8.88, 10.13], [8.24, 1.86, 0.72], [1.49, 1.26, 7.3], [4.93, 4.57, 4.16], [5.02, 5.97, 10.55], [6.11, 9.77, 7.45], [8.63, 5.21, 6.99], [4.0, 7.78, 6.84], [7.12, 1.56, 6.63], [10.86, 5.87, 10.1]], "Sn": [[2.9, 4.28, 4.31], [1.68, 4.82, 9.36], [1.33, 7.38, 0.04], [8.11, 2.89, 2.6], [8.66, 0.9, 5.46], [5.97, 10.64, 3.17]]}}, "density": {"method": "The volume that VASP's r²SCAN+rVV10 gave after the learned potential's quench.", "known_error": "It was 4% from the measured density (root mean square) in 45 oxide glasses and dense films.", "g_per_cm3": 6.83}, "thermal_conductivity": {"method": "Calculated by the harmonic theory of Allen and Feldman, in r²SCAN+rVV10 without spin, by our plane-wave PAW DFT code. That relaxed the cell's atoms again at its volume, to 0.003 eV/Å, and found its force constants by perturbation theory, at 500 eV and Γ. They were interpolated to 4×4×4 wavevectors, with the long-ranged forces of the Born charges. A mode's diffusivity sums its couplings to the others by the heat flux, and we gave that sum's delta function a Gaussian's standard deviation of 1 meV, which is four spacings of the lower half of the modes. The modes have Bose–Einstein statistics, and the structure is frozen at every temperature. Anharmonicity, the long free paths of sound waves, any electrons' heat and a film's interfaces are left out.", "known_error": "It usually reads low, and it failed its check on films. For about 55 bulk oxide glasses at room temperature, it gave a median 0.8 of the measured value, and 0.65 to 1.1 for eight in ten. About a quarter of those were measured as diffusivities, which we multiplied by our own heat capacities. For 19 oxide and nitride films the median was 0.8 too, but that range was 0.5 to 1.6, and it predicted the changes between one laboratory's films no better than assuming none. In–Zn and In–Ga–Zn oxides read 0.45 to 0.75, and no oxide of Hf or Zr could be checked. Other temperatures are nearly unchecked, and the cold values can be much lower still, as Si₃N₄'s was at 100 K.", "at_300_k_w_per_m_k": 0.791, "along_x_y_and_z_at_300_k_w_per_m_k": [0.863, 0.756, 0.753], "by_temperature_w_per_m_k": {"100 K": 0.44, "150 K": 0.581, "200 K": 0.678, "250 K": 0.745, "300 K": 0.791, "400 K": 0.845, "500 K": 0.874, "600 K": 0.891}}, "dielectric_response": {"method": "Perturbation theory in r²SCAN+rVV10 by our DFT code, on a shifted 2×2×2 mesh, with the ions' part from the harmonic modes at Γ. One soft mode can dominate that part in a cell.", "known_error": "These weren't themselves checked against measurements. In 356 oxide cells both constants were a median 2% above those of a method in VASP, whose static constant erred by about 25% against measured oxides. That one was 1.6 to 1.8 times too high for five of nine films with much La or Zr, and only 0.4 to 0.6 of the four highest measured constants, those of Nb₂O₅, SrTa₂O₆, LaLuO₃ and a bismuth borate.", "electronic_dielectric_constant": 4.52, "static_dielectric_constant": 15.8, "mean_born_charges_e": {"In": 3.29, "O": -2.16, "Sn": 4.01}}, "notes_on_the_results": {"remarks": ["3 of the 6 melts showed Bragg peaks at first, and ended amorphous only when cooled again, faster.", "2 of the 6 melts ended with crystallites or stacked layers, and are left out."]}, "run_times": ["r²SCAN+rVV10 relaxation, perturbation theory with a field and Allen–Feldman sums in our DFT code (98 atoms): 842 s on 16 vCPUs (AMD EPYC)."]}